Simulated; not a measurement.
{"series": "Permittivity and gap: perovskite CaTiO₃ with 1 M for Ti and 1 O vacancy in 8 formula units, in the lowest arrangement found, stress-free", "what_changes": "M", "about": "These values are gathered from the members' own records, and the series may have further members that aren't given here. A pair of members is compared in the methods that have both. The methods disagree on it if two put it in opposite orders, each by more than any stated margin, and it's otherwise too close to tell if one is within that margin. Signs are counted likewise. A percentage is null where the mean size is within the margin. Agreement between methods doesn't show that they're right.", "quantities": [{"quantity": "1000 over the mean static permittivity", "methods_and_checks": ["DFT in VASP at 0 K, in small ordered cells, from structures that the learned potential PET-MAD proposed. Each functional has its own relaxations. A ferroelectric cell's permittivity is that of one frozen domain. So a dopant or strain that makes it more polar can lower it here, and yet raise it at room temperature, by bringing the Curie point nearer. No such permittivity has a check against measurements. Of the checks against measurements that bear on such cells, r²SCAN+rVV10 passed 2 and missed 3, as the members' records say. It missed the check of changes with doping and alloying. A doped cell is one arrangement in one shape of cell, either of which can decide the sign of a change. Undoped CaTiO₃'s permittivity in r²SCAN+rVV10 is about 290 to 590 along its axes, against a measured 170 at room temperature (quoted by Železný and others)."], "members": [{"member": "Ca", "note": "By formal charges, its ions' shifts give a polarisation in µC/cm² of 14 in r²SCAN+rVV10, 14.2 in PBEsol and 13.9 in the LDA. Its own record lists a doubt.", "r²SCAN+rVV10": 11.9, "PBEsol": 11.0, "LDA": 14.7}, {"member": "Mg", "note": "By formal charges, its ions' shifts give a polarisation in µC/cm² of 6.8 in r²SCAN+rVV10, 6.5 in PBEsol and 5.4 in the LDA. Its own record lists a doubt.", "r²SCAN+rVV10": 8.2, "PBEsol": 7.0, "LDA": 9.8}, {"member": "Zn", "note": "By formal charges, its ions' shifts give a polarisation in µC/cm² of 7.4 in r²SCAN+rVV10, 7.3 in PBEsol and 5.9 in the LDA. Its own record lists a doubt.", "r²SCAN+rVV10": 8.3, "PBEsol": 6.9, "LDA": 9.7}], "agreement": {"margin": 0.4, "all methods": {"on_each_member's_sign": {"agree": 3, "disagree": 0}, "on_each_pair's_order": {"agree": 2, "disagree": 0, "too_close_to_tell": 1}}, "PBEsol against r²SCAN+rVV10": {"on_each_member's_sign": {"agree": 3, "disagree": 0}, "on_each_pair's_order": {"agree": 2, "disagree": 0, "too_close_to_tell": 1}, "mean_difference": -1.17, "mean_absolute_difference_as_percent_of_the_mean_size": 12.3, "mean_absolute_difference_in_changes_between_members_as_percent_of_their_mean_size": 13.5}, "LDA against r²SCAN+rVV10": {"on_each_member's_sign": {"agree": 3, "disagree": 0}, "on_each_pair's_order": {"agree": 2, "disagree": 0, "too_close_to_tell": 1}, "mean_difference": 1.93, "mean_absolute_difference_as_percent_of_the_mean_size": 20.4, "mean_absolute_difference_in_changes_between_members_as_percent_of_their_mean_size": 37.8}}}, {"quantity": "the permittivity between fields of ±1 MV/cm along the most polarisable axis", "methods_and_checks": ["DFT in VASP at 0 K, in small ordered cells, from structures that the learned potential PET-MAD proposed. Each functional has its own relaxations. Of the checks against measurements that bear on such cells, r²SCAN+rVV10 passed none and missed 1, as the members' records say. A doped cell is one arrangement in one shape of cell, either of which can decide the sign of a change."], "members": [{"member": "Ca", "note": "Its own record lists a doubt.", "r²SCAN+rVV10": 125.0, "PBEsol": 135.0, "LDA": 100.0}, {"member": "Mg", "note": "The field switches it in r²SCAN+rVV10. Its own record lists a doubt.", "r²SCAN+rVV10": 115.0, "PBEsol": 126.0, "LDA": 90.4}, {"member": "Zn", "note": "The field switches it in r²SCAN+rVV10. Its own record lists a doubt.", "r²SCAN+rVV10": 119.0, "PBEsol": 128.0, "LDA": 93.1}], "agreement": {"margin": 3.0, "all methods": {"on_each_member's_sign": {"agree": 3, "disagree": 0}, "on_each_pair's_order": {"agree": 2, "disagree": 0, "too_close_to_tell": 1}}, "PBEsol against r²SCAN+rVV10": {"on_each_member's_sign": {"agree": 3, "disagree": 0}, "on_each_pair's_order": {"agree": 2, "disagree": 0, "too_close_to_tell": 1}, "mean_difference": 10.0, "mean_absolute_difference_as_percent_of_the_mean_size": 8.4, "mean_absolute_difference_in_changes_between_members_as_percent_of_their_mean_size": 20.0}, "LDA against r²SCAN+rVV10": {"on_each_member's_sign": {"agree": 3, "disagree": 0}, "on_each_pair's_order": {"agree": 2, "disagree": 0, "too_close_to_tell": 1}, "mean_difference": -25.2, "mean_absolute_difference_as_percent_of_the_mean_size": 21.0, "mean_absolute_difference_in_changes_between_members_as_percent_of_their_mean_size": 13.0}}}, {"quantity": "the gap, in eV", "methods_and_checks": ["DFT in VASP at 0 K, in small ordered cells, from structures that the learned potential PET-MAD proposed. Each functional has its own relaxations, but for the hybrids and any G₀W₀, which are on the r²SCAN+rVV10 structures. Of the checks against measurements that bear on such cells, HSE06 passed 1 and missed none, as the members' records say. A doped cell is one arrangement in one shape of cell, either of which can decide the sign of a change."], "members": [{"member": "Ca", "note": "Its own record lists a doubt.", "r²SCAN+rVV10": 2.67, "PBEsol": 2.32, "LDA": 2.22, "HSE06": 3.84, "dielectric-dependent hybrid": 3.99}, {"member": "Mg", "note": "Its own record lists a doubt.", "r²SCAN+rVV10": 2.71, "PBEsol": 2.35, "LDA": 2.32, "HSE06": 3.89, "dielectric-dependent hybrid": 3.97}, {"member": "Zn", "note": "Its own record lists a doubt.", "r²SCAN+rVV10": 2.0, "PBEsol": 1.68, "LDA": 1.57, "HSE06": 3.24, "dielectric-dependent hybrid": 3.27}], "agreement": {"margin": 0.02, "all methods": {"on_each_member's_sign": {"agree": 3, "disagree": 0}, "on_each_pair's_order": {"agree": 2, "disagree": 0, "too_close_to_tell": 1}}, "PBEsol against r²SCAN+rVV10": {"on_each_member's_sign": {"agree": 3, "disagree": 0}, "on_each_pair's_order": {"agree": 3, "disagree": 0}, "mean_difference": -0.343, "mean_absolute_difference_as_percent_of_the_mean_size": 14.0, "mean_absolute_difference_in_changes_between_members_as_percent_of_their_mean_size": 5.6}, "LDA against r²SCAN+rVV10": {"on_each_member's_sign": {"agree": 3, "disagree": 0}, "on_each_pair's_order": {"agree": 3, "disagree": 0}, "mean_difference": -0.423, "mean_absolute_difference_as_percent_of_the_mean_size": 17.2, "mean_absolute_difference_in_changes_between_members_as_percent_of_their_mean_size": 8.5}, "HSE06 against r²SCAN+rVV10": {"on_each_member's_sign": {"agree": 3, "disagree": 0}, "on_each_pair's_order": {"agree": 3, "disagree": 0}, "mean_difference": 1.2, "mean_absolute_difference_as_percent_of_the_mean_size": 48.6, "mean_absolute_difference_in_changes_between_members_as_percent_of_their_mean_size": 9.9}, "dielectric-dependent hybrid against r²SCAN+rVV10": {"on_each_member's_sign": {"agree": 3, "disagree": 0}, "on_each_pair's_order": {"agree": 2, "disagree": 0, "too_close_to_tell": 1}, "mean_difference": 1.28, "mean_absolute_difference_as_percent_of_the_mean_size": 52.2, "mean_absolute_difference_in_changes_between_members_as_percent_of_their_mean_size": 8.5}}}]}